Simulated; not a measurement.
{"formula": "Sr3TiGe2O9", "space_group": "P-3m1", "property": "phonon spectrum", "method": {"name": "harmonic phonons by finite displacements in r²SCAN", "program": "The DFT code for the forces and phonopy 4.13 for the interpolation, with our own scripts for the force constants and sums", "known_error": "In our tests of r²SCAN on insulators without moments, the highest optical frequency at Γ, without any longitudinal shift, was typically 1.3% from the measured one (91 crystals) and the entropy at 298 K 1.2% (62), with nine in ten within about 6 and 4%, but one soft polar mode was 30% too low."}, "notes": ["The force constants are from frozen waves at 4 distinct wavevectors, on a superlattice that is at least 10 Å across.", "The LO–TO splitting is from Born charges and ε∞ found by perturbation theory with r²SCAN.", "The sums over the modes are given whether or not the crystal survives to each temperature, and leave out anharmonicity and thermal expansion.", "An instability between the calculated wavevectors could be missed, as could a weak one to a uniform strain.", "The Debye temperature is that of a Debye spectrum with the same mean frequency, and can lie far from the usual one, which rests on the sound waves.", "The dispersion's lines are in the reciprocal axes of the conventional cell, and run from Γ up to the wave that doubles the primitive cell. A point with * is interpolated, which is least sure for the lowest branches, and can make a real mode imaginary. At ζ = 0 the longitudinal modes have their shift for that direction.", "The remaining notes are on the crystal's structure and ground state.", "In a wide-gap oxide of Ti, V, Nb, Ta, Mo or W, the gap in r²SCAN is typically 0 to 15% below the measured edge of absorption, by our tests."], "structure": {"cell": {"a": 5.425, "c": 6.646}, "sites": [["Sr", "1a", 0, 0, 0], ["Sr", "2d", "1/3", "2/3", 0.3303], ["Ti", "1b", 0, 0, 0.5], ["Ge", "2d", "1/3", "2/3", 0.8346], ["O", "3e", 0.5, 0, 0], ["O", "6i", 0.1695, 0.8305, 0.6703]], "relaxed_in": "r²SCAN", "starting_structure": "a calculated one from the Alexandria database"}, "values": {"has_imaginary_modes": false, "highest_frequency_cm-1": 826, "optical_frequencies_at_gamma_cm-1": [133, 137, 137, 137, 140, 140, 154, 163, 163, 171, 171, 171, 183, 183, 192, 261, 261, 268, 297, 299, 299, 316, 332, 332, 347, 347, 362, 410, 410, 435, 435, 448, 448, 474, 485, 555, 555, 609, 609, 611, 798, 823], "frequencies_at_zone_boundary_cm-1": {"A": [78, 81, 81, 94, 94, 95, 95, 138, 147, 156, 156, 157, 190, 190, 193, 193, 208, 220, 263, 269, 281, 281, 285, 285, 342, 342, 360, 360, 384, 385, 385, 437, 437, 446, 453, 453, 496, 512, 558, 558, 607, 607, 758, 794, 826], "M": [112, 116, 119, 120, 124, 126, 126, 129, 140, 146, 196, 198, 201, 219, 219, 239, 241, 251, 257, 275, 286, 292, 294, 324, 340, 351, 353, 359, 360, 380, 388, 446, 448, 453, 482, 493, 506, 517, 541, 586, 592, 606, 774, 781, 795], "L": [119, 125, 126, 126, 128, 130, 130, 145, 167, 172, 173, 187, 193, 214, 214, 230, 234, 258, 261, 275, 285, 290, 320, 328, 328, 344, 346, 350, 351, 383, 397, 405, 411, 471, 493, 495, 505, 538, 560, 588, 599, 601, 734, 787, 804]}, "dispersion_cm-1": {"(ζ, 0, 0)": {"ζ = 0": [0, 0, 0, 133, 137, 137, 139, 140, 140, 154, 163, 163, 171, 171, 183, 183, 185, 192, 261, 268, 297, 299, 299, 316, 332, 332, 346, 347, 362, 408, 410, 435, 435, 448, 448, 474, 485, 499, 555, 555, 609, 611, 760, 798, 823], "ζ = 1/4*": [72, 77, 123, 125, 129, 131, 137, 141, 143, 143, 179, 180, 191, 194, 199, 205, 227, 239, 261, 271, 284, 288, 298, 303, 318, 326, 356, 362, 374, 399, 415, 425, 438, 458, 478, 484, 486, 509, 549, 554, 608, 609, 765, 789, 813], "ζ = 1/2": [112, 116, 119, 120, 124, 126, 126, 129, 140, 146, 196, 198, 201, 219, 219, 239, 241, 251, 257, 275, 286, 292, 294, 324, 340, 351, 353, 359, 360, 380, 388, 446, 448, 453, 482, 493, 506, 517, 541, 586, 592, 606, 774, 781, 795]}, "(ζ, ζ, 0)": {"ζ = 0": [0, 0, 0, 133, 137, 137, 139, 140, 140, 154, 163, 163, 171, 171, 183, 183, 185, 192, 261, 268, 297, 299, 299, 316, 332, 332, 346, 347, 362, 408, 410, 435, 435, 448, 448, 474, 485, 499, 555, 555, 609, 611, 760, 798, 823], "ζ = 1/3*": [113, 116, 116, 123, 123, 124, 141, 141, 149, 185, 187, 187, 194, 194, 201, 255, 261, 261, 273, 277, 277, 323, 323, 326, 328, 341, 341, 371, 379, 379, 401, 401, 404, 477, 485, 505, 505, 533, 533, 596, 596, 596, 776, 776, 787], "ζ = 1/2": [112, 116, 119, 120, 124, 126, 126, 129, 140, 146, 196, 198, 201, 219, 219, 239, 241, 251, 257, 275, 286, 292, 294, 324, 340, 351, 353, 359, 360, 380, 388, 446, 448, 453, 482, 493, 506, 517, 541, 586, 592, 606, 774, 781, 795]}, "(0, 0, ζ)": {"ζ = 0": [0, 0, 0, 135, 137, 137, 137, 140, 140, 154, 163, 163, 171, 171, 183, 183, 185, 192, 261, 261, 297, 299, 299, 316, 332, 332, 347, 347, 362, 410, 410, 435, 435, 448, 448, 463, 485, 505, 555, 555, 609, 609, 750, 806, 823], "ζ = 1/4*": [54, 54, 97, 111, 119, 119, 121, 121, 134, 149, 153, 153, 177, 177, 183, 195, 195, 229, 268, 268, 281, 289, 305, 305, 314, 314, 371, 371, 376, 390, 390, 441, 441, 447, 447, 453, 491, 509, 557, 557, 608, 608, 754, 800, 825], "ζ = 1/2": [78, 81, 81, 94, 94, 95, 95, 138, 147, 156, 156, 157, 190, 190, 193, 193, 208, 220, 263, 269, 281, 281, 285, 285, 342, 342, 360, 360, 384, 385, 385, 437, 437, 446, 453, 453, 496, 512, 558, 558, 607, 607, 758, 794, 826]}}, "density_of_states": {"bin_width_cm-1": 50, "percent_of_modes": [0, 2, 18, 10, 9, 11, 10, 9, 6, 6, 6, 4, 3, 0, 0, 5, 2]}, "mean_frequency_cm-1": 338, "mean_frequency_by_element_cm-1": {"Sr": 145, "Ti": 325, "Ge": 276, "O": 417}, "debye_temperature_of_the_mean_frequency_K": 648, "widest_gap_cm-1": 123, "branch_groups": [{"branches": 42, "range_cm-1": [0, 611], "kinetic_energy_percent": {"O": 57, "Sr": 21, "Ge": 14}}, {"branches": 3, "range_cm-1": [734, 826], "kinetic_energy_percent": {"O": 95}}], "zero_point_energy_meV_per_atom": 62.8, "vibrational_free_energy_meV_per_atom": {"50 K": 63, "100 K": 61, "200 K": 52, "298 K": 36, "600 K": -52, "1000 K": -225}, "vibrational_entropy_J_per_K_mol_atoms": {"50 K": 0.9, "100 K": 4.4, "200 K": 12.7, "298 K": 19.9, "600 K": 35.1, "1000 K": 47.3}, "isochoric_heat_capacity_J_per_K_mol_atoms": {"50 K": 2.5, "100 K": 8.2, "200 K": 15.9, "298 K": 19.6, "600 K": 23.3, "1000 K": 24.3}, "isochoric_specific_heat_at_298_K_J_per_g_K": 0.491, "mean_on_site_force_constant_N_per_m": {"Sr": 124, "Ti": 347, "Ge": 378, "O": 195}, "rms_displacement_along_one_axis_at_298_K_Å": {"Sr": 0.071, "Ti": 0.056, "Ge": 0.05, "O": 0.078}, "rms_displacement_along_one_axis_at_0_K_Å": {"Sr": 0.038, "Ti": 0.036, "Ge": 0.032, "O": 0.056}, "rms_displacement_by_axis_at_298_K_Å": {"Sr": {"c": 0.071, "perpendicular to c": 0.071}, "Ti": {"c": 0.056, "perpendicular to c": 0.056}, "Ge": {"c": 0.05, "perpendicular to c": 0.05}, "O": {"c": 0.078, "perpendicular to c": 0.079}}}, "ground_state": {"method": "r²SCAN", "program": "dft", "energy_above_hull_meV_per_atom": 31, "magnetic_order": "none"}, "notes_on_the_results": {"notes": ["The optical frequencies at Γ are without the shift of the longitudinal modes, which takes none above the highest.", "The zone's boundary is listed only where a wave doubles the cell. The softest mode there has 100% of its kinetic energy on O, and moves the atoms mostly perpendicular to c. O moves furthest."]}, "run_times": {"this_property": ["r²SCAN single point (15 atoms, 144 k-points): 11 s on 4 vCPUs (AMD EPYC).", "r²SCAN single point, 52 runs: from 7 s (15 atoms, 144 k-points) to 24 s (30 atoms, 72 k-points) on 16 vCPUs, summing to 14 min.", "r²SCAN DFPT permittivity and Born charges with their ground state (15 atoms, 72 k-points, further k-points of its own for the field's response): 16 s on 16 vCPUs (AMD EPYC).", "phonopy, phonon spectrum and thermal properties from given force constants (15 atoms): 4 s on 4 vCPUs (AMD EPYC).", "phonopy, phonon density of states from given force constants (15 atoms): 3 s on 4 vCPUs (AMD EPYC).", "phonopy, phonon dispersion from given force constants (15 atoms): 2 s on 4 vCPUs (AMD EPYC).", "Together these used 4.0 vCPU-hours."]}}